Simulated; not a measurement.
{"formula": "LiDyW2O8", "space_group": "P2/c", "property": "lattice thermal conductivity", "of": {"temperature_K": 300}, "method": {"name": "the phonons' Boltzmann equation by relaxation times, with three-phonon and isotope scattering, and wave-like tunnelling between branches, on forces from r²SCAN", "program": "Our DFT code and phono3py 4.13, with our own scripts for the force constants", "known_error": "In our tests near 300 K, some in PBEsol, crystals that were too anharmonic for this method or had imaginary modes came out at 0.3 to 4 times the measured value."}, "notes": ["The crystal is taken as perfectly ordered, and any mixing of its elements on one kind of site, as in a solid solution, would usually lower the conductivity, and greatly if their masses differ widely.", "Our tests of these vibrations against measurement had no crystal with a partly filled 4f shell in the core.", "The values leave out spin–orbit coupling.", "The remaining notes are on the crystal's structure and ground state.", "Dy is calculated as trivalent, with its 4f electrons held in the core, so their moment and levels are left out. Its PAW file is pslibrary's, regenerated with an added f projector that was set by agreement with VASP.", "The gap in r²SCAN is usually too narrow, but the 4f levels that are left out, above all Pr's and Tb's, can really lie inside a wide gap, and make the real one narrower still.", "The ground state's values with spin–orbit coupling are our DFT code's without it, plus the changes that VASP finds in r²SCAN, since our DFT code can't add it with our PAW files that hold 4f electrons in the core."], "caution": "Some of these results are doubtful; see the notes after them.", "values": {"conductivity_W_per_m_K": null}, "structure": {"cell": {"a": 4.983, "b": 5.837, "c": 10.857, "beta": 113.33}, "sites": [["Li", "2e", 0, 0.2567, 0.25], ["Dy", "2f", 0.5, 0.6968, 0.25], ["W", "4g", 0.2659, 0.1817, 0.0185], ["O", "4g", 0.1445, 0.1089, 0.5946], ["O", "4g", 0.2259, 0.3724, 0.1374], ["O", "4g", 0.2893, 0.3711, 0.894], ["O", "4g", 0.3561, 0.0832, 0.3854]], "relaxed_in": "r²SCAN", "starting_structure": "a calculated one from the Materials Project"}, "ground_state": {"method": "r²SCAN", "program": "our DFT code", "energy_above_hull_meV_per_atom": 0, "magnetic_order_without_4f_moments": "none"}, "notes_on_the_results": {"notes": ["The conductivity isn't settled, since the fitted force constants give imaginary phonons, among them one of 10i cm⁻¹ at Γ, with 47% of its kinetic energy on W, 34% on O (17% on O4 and 13% on O3) and 18% on Dy, which may be the fit's error or a real instability.", "With the imaginary modes simply left out, phono3py gives 1.8 W/(m K) at 300 K, as a mean over directions, with principal values from 1.1 to 2.5. That is by relaxation times and tunnelling, and without four-phonon scattering. It may be far off, and counts as no value. In our test in DFT, five real crystals with modes of up to 110i cm⁻¹ came out at 0.3 to 1.9 times their measured conductivities.", "The 4f levels that are held in the core, which scatter phonons in a real crystal, are left out. An element's sites are numbered in the order in which the structure lists them.", "Its harmonic spectrum, by frozen waves, leaves it unsettled whether any mode is imaginary. The lowest came out at 12i cm⁻¹ at Γ."]}, "run_times": {"this_property": ["Drawing of randomly displaced supercells: 2 s on 4 vCPUs (AMD EPYC).", "Our DFT code, r²SCAN single point, 74 runs: from 9 s (72 atoms, 2×2×2 k-mesh) to 29 s (120 atoms, 6 k-points) on 16 vCPUs (AMD EPYC), summing to 19 min.", "Our DFT code, r²SCAN DFPT permittivity and Born charges with their ground state (24 atoms, 36 k-points): 83 s on 16 vCPUs (AMD EPYC).", "phono3py, harmonic phonons, after a fit of force constants to given forces (24 atoms, 315 q-points): 3.4 min on 16 vCPUs (AMD EPYC).", "phono3py, phonon Boltzmann transport by relaxation times with three-phonon scattering, after a fit of force constants to given forces (24 atoms, 315 q-points): 7.0 min on 16 vCPUs (AMD EPYC).", "Together these used 8.3 vCPU-hours."]}}